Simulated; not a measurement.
{"formula": "PdGa", "space_group": "P2_13", "property": "surface energy and work function", "of": {"face": "(1 1 0)", "termination": "Ga, with PdGa at 0.64 Å beneath it as cut"}, "method": {"name": "r²SCAN on a slab", "program": "dft", "known_error": "In our r²SCAN tests, work functions were 0.2 eV too low on average and up to 0.7 (37 faces of 16 crystals), and five elements' mean surface energies within 21% of measurement; compounds' are untested."}, "notes": ["The surface stress is rough: in our test on one face of a metal, it went from 0.8 to 1.9 N/m with the mesh and the thickness.", "The cut breaks 29.4 Pd–Ga (2.54 to 2.71 Å), 23.5 Ga–Ga (3.04 Å) and 11.8 Pd–Pd (3.01 Å) bonds per nm², for the two new faces together.", "The slab is bare and stoichiometric. A learned potential (PET-OMat) chose its cut and starting positions, from which r²SCAN relaxed it. A reconstruction may have been missed, and no other thickness was tried."], "caution": "The crystal's structure or ground state is in some doubt; see the notes after the results.", "structure": {"cell": {"a": 4.905}, "sites": [["Pd", "4a", 0.3581, 0.3581, 0.3581], ["Ga", "4a", 0.6571, 0.6571, 0.6571]], "relaxed_in": "r²SCAN", "starting_structure": "a measured one from the Crystallography Open Database", "slab": {"atoms": 24, "thickness_A": 10.4, "surface_cell": {"a": 4.9, "b": 6.94, "gamma": 90.0}}}, "values": {"surface_energy_J_per_m2": 1.32, "work_function_eV": 4.71, "tensile_surface_stress_averaged_over_directions_N_per_m": 1.5, "outer_atoms_move_out_from_slab_middle_A": {"Ga": -0.08}}, "ground_state": {"method": "r²SCAN", "program": "dft", "energy_above_hull_meV_per_atom": 0, "magnetic_order": "none"}, "notes_on_the_results": {"notes": ["The remaining notes are on the crystal's structure and ground state.", "Learned potentials relaxed some other structures of this formula and put them higher, and DFT didn't calculate them, so one may still be lower."]}, "run_times": {"this_property": ["The learned potential PET-OMat, first guess at the structure, which DFT may not use (8 atoms): 8 s on 4 vCPUs (AMD EPYC).", "The learned potential PET-OMat, screening and relaxations of candidate slabs, 3 runs (at most 112 atoms): from 38 s (1 face) to 2.2 min (8 faces) on 16 vCPUs (AMD EPYC), summing to 4.0 min.", "r²SCAN relaxation in a fixed cell, 4 runs (cell with vacuum, 4 steps): from 4.2 min (24 atoms, 64 k-points) to 42 min (64 atoms, 18 k-points) on 16 vCPUs, summing to 56 min.", "r²SCAN single point, 5 runs: from 65 s (32 atoms, 64 k-points, cell with vacuum) to 15 min (64 atoms, 40 k-points, cell with vacuum) on 16 vCPUs, summing to 23 min.", "r²SCAN single point, 3 runs (8 atoms): from 2.9 min (2,016 k-points) to 5.6 min (1,472 k-points) on 4 vCPUs (Intel Xeon), summing to 12 min.", "Together these used 23 vCPU-hours.", "These runs were for 4 cuts of its faces together."]}}